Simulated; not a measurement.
{"formula": "Y2MgIr3Ge4", "space_group": "P-4m2", "property": "orbital make-up of the electronic states", "method": {"name": "r²SCAN, with Löwdin's projections of the states", "program": "our DFT code", "known_error": "In our tests on 61 crystals, our DFT code and VASP agreed within 0.05 eV on a centre and 1 point on a share nine times in ten, but another choice of orbitals often changes a share by 10 to 60% of itself, and typically moves a centre by 0.1 eV, or by 0.3 for an early metal's d and 0.7 for a metal's p."}, "notes": ["Our DFT code projects the states on free atoms' orbitals, made orthogonal by Löwdin's method, and our own script averages over energy, so counts and shares are approximate.", "A shell's centre is the mean energy of the middle 80% of its filled states, over all its element's atoms, and its marks are the means around their 10% and 90% points. Its count includes its share of the bonds, so a formally empty shell has one too.", "Energies are from the Fermi level, and states are counted down to −12 eV, or −17 for Y 4d, Ge 4s and Ge 4p. A shell may have gaps between its marks, so its centre is a mean and needn't be a level. Weight in a distant band can pull a mark far out, and the centre too.", "Densities of states are of both spins, and are converged to about 5%, except beside narrow peaks and in dips. Those at the Fermi level are averaged over about 0.1 eV, so beside a steep edge they take in its tail.", "The rest of the states lies in shells that aren't named, such as most elements' outer s, or in no orbital, as between the atoms. Most metals' empty p shells aren't projected on, so their neighbours' counts and shares take in part of that weight.", "The d shell of Y is wide enough to take in part of the neighbours' states, so its weight in the filled states and at the Fermi level can be too high.", "These states are calculated without spin–orbit coupling, which would split Ir 5d."], "values": {"filled_shells": {"Y 4d": {"electrons_per_atom": 2.1, "centre_eV": -2.58, "lower_mark_eV": -7.9, "upper_mark_eV": -0.3}, "Ir 5d": {"electrons_per_atom": 8.2, "centre_eV": -3.0, "lower_mark_eV": -5.3, "upper_mark_eV": -1.1}, "Ge 4s": {"electrons_per_atom": 1.4, "centre_eV": -9.46, "lower_mark_eV": -11.3, "upper_mark_eV": -4.9}, "Ge 4p": {"electrons_per_atom": 3.0, "centre_eV": -3.74, "lower_mark_eV": -6.5, "upper_mark_eV": -0.8}}, "states_at_the_fermi_level_per_eV_per_atom": 0.44, "mean_states_per_eV_per_atom_in_ranges_from_the_fermi_level": {"−1.5 to 0 eV": 0.58, "−0.3 to 0 eV": 0.5, "0 to 0.3 eV": 0.41, "0 to 1.5 eV": 0.34}, "shares_at_the_fermi_level_percent": {"Ir 5d": 35, "Ge 4p": 29, "Y 4d": 26, "Ge 4s": 2, "the rest": 7}, "states_at_the_fermi_level_per_eV_per_atom_of_its_element": {"Y 4d": 0.58, "Ir 5d": 0.52, "Ge 4s": 0.023, "Ge 4p": 0.33}}, "structure": {"cell": {"a": 4.185, "c": 10.461}, "sites": [["Y", "2g", 0, 0.5, 0.2614], ["Mg", "1a", 0, 0, 0], ["Ir", "1b", 0.5, 0.5, 0], ["Ir", "2g", 0, 0.5, 0.624], ["Ge", "1c", 0.5, 0.5, 0.5], ["Ge", "1d", 0, 0, 0.5], ["Ge", "2g", 0, 0.5, 0.8543]], "relaxed_in": "r²SCAN", "starting_structure": "a calculated one from the Alexandria database"}, "ground_state": {"method": "r²SCAN", "program": "our DFT code", "energy_above_hull_meV_per_atom": 91, "magnetic_order": "none"}, "notes_on_the_results": {"notes": ["Within 1.5 eV of the Fermi level the density of states, per eV and atom and averaged over about 0.1 eV, is highest (0.68) at −1.45 eV. Within 1.5 eV of the Fermi level it is lowest (0.24) at +1.35 eV."]}, "run_times": {"this_property": ["Our DFT code, r²SCAN single point with density of states (10 atoms, 324 k-points, 1,792-point k-mesh for the density of states): 19 s on 16 vCPUs (AMD EPYC)."]}}